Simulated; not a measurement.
{"formula": "FeCo5", "space_group": "P-62m", "property": "magnetocrystalline anisotropy and orbital moments", "method": {"name": "r²SCAN with spin–orbit coupling, in the projected form, by second variation, summed by tetrahedra, without the spins' canting", "program": "dft", "known_error": "On 20 ferromagnetic metals in our tests, given their measured structures and orders, it had the measured easy direction for 16 and the anisotropy constant within a factor of two for 10, but another order can reverse its sign. r²SCAN has no unique form for spins that can tilt. On 60 random magnets with small cells, in the DFT code but with smearing, older PAW data and coarser k-meshes, the spin–orbit part in its multicollinear form, which we trust less, differed from the projected form's by a median of 21%, and had the other sign for 6."}, "notes": ["Spin–orbit coupling is added to the collinear state by second variation. In r²SCAN the spin moments within atomic spheres are Fe 2.86, Co1 1.89, Co2 1.90 μB. The magnetic atoms are taken to be those of Fe, Co1 and Co2.", "The anisotropy is for 0 K, and includes the dipolar energy. We haven't tested the orbital moments against measurements.", "An element's sites are numbered as they come in the structure.", "The remaining notes are on the crystal's structure and ground state.", "r²SCAN puts the magnetic metals Cr, Fe and Co too low in energy beside many of their compounds, so one that has been made can seem unstable, most of all where that element is among its competing phases.", "r²SCAN can give a metal moments that are too large, or that the real one lacks, and can choose the wrong order."], "caution": "The crystal's structure or ground state is in some doubt; see the notes after the results.", "values": {"anisotropy_constant_MJ_per_m3": -2.13, "anisotropy_energy_meV_per_magnetic_atom": -0.14, "easy_plane_at_right_angles_to": "c", "direction_is_clear_of_the_k_point_error": true, "field_that_turns_it_out_of_the_plane_T": 2.6, "spin_magnetisation_T": 2.06, "orbital_moments_μB": {"spins along c": {"Fe": 0.073, "Co1": 0.094, "Co2": 0.085}, "spins along a": {"Fe": 0.069, "Co1": 0.089, "Co2": 0.098}}}, "structure": {"cell": {"a": 4.285, "c": 4.097}, "sites": [["Fe", "1a", 0, 0, 0], ["Co", "2c", "1/3", "2/3", 0], ["Co", "3g", 0.3371, 0, 0.5]], "relaxed_in": "r²SCAN", "starting_structure": "a calculated one from the Alexandria database"}, "ground_state": {"method": "r²SCAN", "program": "dft", "energy_above_hull_meV_per_atom": 131, "magnetic_order": "ferromagnetic"}, "notes_on_the_results": {"notes": ["The spins lie in the plane at right angles to c. Along c they cost 0.144 meV per magnetic atom more, so K = −2.13 MJ/m³, to within about 0.17 from the k-points and how they are summed.", "In meV per magnetic atom, the energy along a less that along c is made of −0.120 from spin–orbit coupling in second variation with smearing, −0.023 from removing the smearing and −0.001 from the dipolar fields between the atoms (without a sample's shape). Half the change in each element's spin–orbit energy is Fe +0.004, Co −0.122. That splits what two elements cause together equally between them, and would add up to the first part if second order were exact.", "Orbital moments are means over a site's atoms, projected on orthogonalised (Löwdin) atomic orbitals, in second variation, and positive where parallel to the atom's spin.", "As a magnet it has no easy axis, and so no magnetic hardness.", "The dipolar part is summed over the spin density of the run without spin–orbit coupling. It leaves out each atom's field on itself, taking an atom to be all the points that lie nearest to it.", "In its projected form, r²SCAN sees the spin density only along the direction that is being tested, so a tilt of the spins away from that direction has no exchange field. Symmetry lets the spins cant when they lie along some of these directions. The projected form leaves out the energy of that canting, which can exceed the whole anisotropy, and reverse its sign.", "The finest k-mesh has 19,683 points. The directions' energies are summed on it by tetrahedra, which have no smearing but converge more slowly with the k-mesh. The density, the spin and orbital moments and the elements' shares have a Gaussian smearing of 0.1 eV. The PAW data and the cutoff, of 561 eV, are the defaults of the DFT code.", "The remaining notes are on the crystal's structure and ground state.", "Another structure of this formula, one from Alexandria in space group Cmmm, lies 72 meV per atom below the crystal."]}, "run_times": {"this_property": ["r²SCAN single point (6 atoms, 9×9×9 k-mesh, spin-polarised): 17 s on 4 vCPUs (Intel Xeon).", "NumPy and SciPy, dipolar sum over the spin density: 2 s on 4 vCPUs (Intel Xeon).", "r²SCAN single point with force-theorem magnetic anisotropy, continued from the converged state, 2 runs (6 atoms, 9×9×9 k-mesh, spin-polarised): 2.1 min (18×18×18 k-mesh for the non-self-consistent bands) and 4.6 min (27×27×27 k-mesh for the non-self-consistent bands) on 4 vCPUs (Intel Xeon).", "Together these used 28 vCPU-minutes."]}}